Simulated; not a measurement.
{"formula": "Y2Rh5B2Sb", "space_group": "P4/mbm", "property": "plasma frequency and Fermi velocity", "method": {"name": "r²SCAN", "program": "The DFT code and BoltzTraP2 26.3.1", "known_error": "In our tests on 28 metals, its plasma frequencies missed the measured ones by 13% in the median and were mostly too high, most of all in the magnets Fe and FeSn, at 1.7 and 2.6 times the measured."}, "notes": ["BoltzTraP2 interpolated the bands from 200 irreducible k-points. The sums over the Fermi surface are at 300 K, without spin–orbit coupling. The plasma frequency is Drude's, unscreened. All electrons are taken to have one mean free path λ, which isn't calculated. Correlations that make electrons heavier are left out."], "structure": {"cell": {"a": 9.467, "c": 3.311}, "sites": [["Y", "4g", 0.1752, 0.6752, 0], ["Rh", "2c", 0, 0.5, 0.5], ["Rh", "8j", 0.071, 0.2244, 0.5], ["B", "4g", 0.3803, 0.8803, 0], ["Sb", "2a", 0, 0, 0]], "relaxed_in": "r²SCAN", "starting_structure": "a calculated one from the Alexandria database"}, "values": {"plasma_frequency_eV": 3.59, "rms_fermi_velocity_1e5_m_per_s": 5.09, "resistivity_times_mean_free_path_1e-16_ohm_m2": 22.0, "lowest_plasma_frequency_eV": 1.89, "highest_plasma_frequency_eV": 5.61, "resistivity_times_mean_free_path_along_best_axis_1e-16_ohm_m2": 9.76, "resistivity_times_mean_free_path_along_worst_axis_1e-16_ohm_m2": 58.8}, "ground_state": {"method": "r²SCAN", "program": "dft", "energy_above_hull_meV_per_atom": 11, "magnetic_order": "none"}, "notes_on_the_results": {"notes": ["The plasma frequency is 1.89 eV in the ab plane and 5.61 along c, with a root mean square of 3.59. On their own k-mesh, these sums have 0.28 states per eV and atom at the Fermi level.", "The resistivity times λ is 58.8 × 10⁻¹⁶ Ω m² in the ab plane and 9.76 along c, with a harmonic mean of 22.0."]}, "run_times": {"this_property": ["r²SCAN single point with band energies, 5 runs (20 atoms, 144 k-points): from 10 s (bands at 40 k-points) to 48 s (bands at 320 k-points) on 16 vCPUs, summing to 2.1 min.", "BoltzTraP2, band interpolation and Boltzmann transport, 3 runs (20 atoms, 9 bands): from 5 s (40 irreducible k-points) to 5 s (200 irreducible k-points) on 4 vCPUs (AMD EPYC), summing to 15 s.", "Together these used 35 vCPU-minutes."]}}